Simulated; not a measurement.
{"formula": "La3Ge2", "space_group": "P4/mbm", "property": "relaxed structure and formation energy", "method": {"name": "r²SCAN", "program": "dft", "known_error": "On alloys and other crystals with few anions or none in our tests, it missed measured formation enthalpies by 0.05 eV per atom and volumes by 1.5% on average. Its competing phases and elements may have used any of our builds. Put on one zero, their energies agreed within 0.13 meV per atom in nine of ten, but about one magnetic run in fifty ended in another state."}, "notes": ["A learned potential took the relaxation's first steps, and DFT finished it. No distortion of lower symmetry was looked for, except any that an order of spins or orbitals brings, so the crystal may be unstable against one.", "The hull is built from a list of measured and predicted phases of these elements, in the same method. Most of those were relaxed by a learned potential and then loosely by DFT, which in a few left the potential's cell as it was.", "The states at the Fermi level are averaged over about 0.1 eV.", "A label such as La1 counts that element's sites, in the structure's order.", "The formation energy is relative to double hcp La and diamond Ge.", "Our list of phases has no other structure of this formula, so none was compared."], "caution": "Some of these results are doubtful; see the notes after them.", "structure": {"cell": {"a": 8.066, "c": 4.47}, "sites": [["La", "2a", 0, 0, 0], ["La", "4h", 0.1733, 0.6733, 0.5], ["Ge", "4g", 0.3838, 0.8838, 0]], "relaxed_in": "r²SCAN", "before_relaxation": {"source": "a calculated one from the Alexandria database", "space_group": "P4/mbm", "cell": {"a": 8.047, "c": 4.453}, "sites": [["La", "2a", 0, 0, 0], ["La", "4h", 0.1728, 0.6728, 0.5], ["Ge", "4g", 0.3817, 0.8817, 0]]}}, "values": {"formation_energy_eV_per_atom": -0.845, "energy_above_hull_meV_per_atom": 67, "cohesive_energy_eV_per_atom": 4.76, "band_gap_eV": 0.0, "states_at_fermi_level_per_eV_per_atom": 0.54, "unenhanced_sommerfeld_coefficient_mJ_per_K2_per_mol_of_atoms": 1.27, "density_g_per_cm3": 6.42, "volume_Å3_per_atom": 29.08, "magnetic_order": "ferromagnetic", "kind_of_order_is_decided_in_this_method": null, "net_moment_μB_per_formula_unit": 0.82, "dimensions_of_bonding": 3, "is_polar": false, "nearest_neighbours_Å": {"Ge–Ge": 2.65, "La–Ge": 3.23}, "neighbours": {"La1": "4 Ge at 3.23 Å and 8 La at 3.73 Å", "La2": "6 Ge (4 at 3.27 and 2 at 3.28 Å) and 5 La (4 at 3.73 and 1 at 3.95 Å)", "Ge": "1 Ge at 2.65 Å and 8 La (2 at 3.23, 4 at 3.27 and 2 at 3.28 Å)"}, "lowest_mixture_of_other_formulas": [{"formula": "La4Ge3", "space_group": "I-43d", "share_of_atoms": 0.778, "formation_energy_eV_per_atom": -0.974, "structure_is_by_analogy": true}, {"formula": "La7Ge3", "space_group": "P6_3mc", "share_of_atoms": 0.222, "formation_energy_eV_per_atom": -0.696, "structure_is_from": "Alexandria"}], "energy_above_that_mixture_meV_per_atom": 67}, "notes_on_the_results": {"notes": ["The relaxed crystal is itself among the listed phases, one built by analogy with a form of La₃Si₂.", "DFT often gives a metal weak moments that the real one lacks, so this one's may not be real.", "A distortion to a lower symmetry strains the crystal by up to 0.3% and shifts atoms by up to 0.04 Å, which is averaged out in the structure that is given."]}, "run_times": {"relaxation_and_ground_state": ["The learned potential PET-MAD, first guess at the structure, which DFT may not use (10 atoms): 13 s on 4 vCPUs (AMD EPYC).", "r²SCAN single point, 8 runs (10 atoms): from 17 s (160 k-points, light settings) to 1.9 min (160 k-points, spin-polarised, light settings) on 4 vCPUs (AMD EPYC), summing to 4.7 min.", "r²SCAN single point, 7 runs (spin-polarised): from 15 s to 75 s (both of those: 10 atoms, 300 k-points) on 16 vCPUs (AMD EPYC), summing to 3.8 min.", "r²SCAN relaxation, 2 runs (10 atoms, 160 k-points, 4 steps): 10 s and 16 s (spin-polarised) on 16 vCPUs (AMD EPYC).", "r²SCAN single point, 2 runs (10 atoms, spin-polarised): 3.1 min (160 k-points, light settings) and 6.3 min (300 k-points) on 4 vCPUs (Intel Xeon).", "r²SCAN relaxation, 3 runs (10 atoms, spin-polarised): from 9.8 min (144 k-points, 5 steps) to 21 min (160 k-points, 4 steps) on 4 vCPUs (Intel Xeon), summing to 41 min.", "r²SCAN single point with band energies (10 atoms, 300 k-points, bands at 141 k-points, spin-polarised): 8.1 min on 4 vCPUs (Intel Xeon).", "Together these used 5.4 vCPU-hours."]}}